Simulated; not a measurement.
{"material": "amorphous La₃₉Ti₃₇Si₂₄ oxide", "nominal_atomic_percent": {"La": 13.9, "O": 64.35, "Si": 8.56, "Ti": 13.19}, "how_its_cells_were_made": "The learned potential PET-MAD-S 1.6 cooled 6 melts of about 100 atoms (starting temperature 3900 to 4300 K) at 85 to 94 K/ps, with its pressure corrected to DFT's, to 45% of their starting temperature, and then to 300 K in a few ps. VASP, in r²SCAN+rVV10 without spin, then relaxed each glass's atoms and volume at 0 K. Springs kept the hot anions from pairing. So fast a quench leaves more disorder than a real glass has, and the composition may really crystallise or unmix.", "cell": "Number 4 of 6. One cell's values scatter about the glass's.", "atoms_in_the_cell": {"La": 14, "O": 65, "Si": 8, "Ti": 14}, "structure": {"method": "A learned potential's quench, last relaxed in r²SCAN+rVV10 by our DFT code.", "cubic_cell_side_angstrom": 11.123, "positions_angstrom": {"La": [[6.92, 2.14, 10.01], [8.16, 3.28, 3.05], [1.22, 4.76, 8.92], [0.07, 1.66, 6.19], [7.37, 6.07, 0.42], [0.53, 9.34, 8.07], [4.69, 11.03, 0.83], [5.44, 6.28, 3.97], [5.07, 4.39, 7.6], [4.43, 11.11, 7.47], [7.26, 9.57, 9.58], [0.84, 10.6, 1.31], [1.35, 7.2, 3.56], [8.48, 9.45, 5.86]], "O": [[8.48, 8.01, 1.83], [7.43, 7.97, 4.12], [4.66, 8.58, 5.7], [10.29, 2.42, 3.81], [7.96, 1.86, 1.1], [0.79, 1.96, 1.41], [5.83, 6.3, 6.32], [4.24, 0.29, 4.86], [6.67, 8.72, 7.4], [2.09, 7.63, 1.13], [1.22, 2.89, 10.08], [9.98, 7.5, 4.8], [5.42, 4.1, 2.92], [7.44, 0.58, 8.34], [5.55, 2.09, 7.58], [1.46, 3.14, 5.0], [3.56, 4.26, 9.45], [9.11, 5.14, 4.51], [8.31, 7.41, 9.81], [6.49, 11.07, 6.03], [8.85, 0.21, 10.4], [2.5, 1.2, 6.67], [2.96, 3.49, 0.89], [0.33, 9.38, 3.26], [10.5, 6.6, 2.28], [0.08, 0.45, 8.31], [4.57, 5.91, 0.77], [9.33, 2.49, 9.03], [2.92, 9.46, 8.45], [10.9, 7.01, 9.01], [3.14, 5.7, 4.24], [7.81, 10.6, 3.74], [4.17, 8.63, 10.68], [5.14, 2.54, 0.43], [9.81, 11.07, 1.75], [2.9, 2.29, 3.17], [2.66, 0.88, 0.13], [7.03, 2.07, 4.83], [4.62, 7.45, 8.29], [7.67, 3.54, 7.38], [1.22, 0.62, 4.24], [3.96, 3.37, 5.56], [2.31, 7.13, 9.55], [3.84, 7.83, 3.05], [9.28, 9.77, 8.19], [5.54, 9.89, 3.23], [9.28, 4.54, 1.15], [5.92, 8.05, 1.45], [0.44, 9.11, 10.57], [9.09, 6.82, 7.18], [5.51, 1.36, 2.71], [7.47, 5.71, 2.72], [10.35, 4.15, 7.13], [0.76, 5.78, 5.48], [5.43, 11.09, 9.8], [3.03, 10.21, 2.48], [0.62, 4.42, 2.47], [9.04, 5.07, 9.17], [6.14, 4.47, 10.08], [10.94, 10.18, 5.82], [7.27, 10.42, 1.01], [2.16, 9.28, 5.0], [0.37, 5.64, 0.07], [2.79, 5.13, 7.18], [9.04, 1.05, 6.64]], "Si": [[3.52, 8.19, 9.23], [1.93, 2.33, 0.27], [9.32, 6.66, 8.78], [0.85, 10.18, 4.55], [9.09, 3.8, 8.12], [10.71, 5.19, 1.45], [8.57, 0.37, 0.9], [5.45, 7.79, 6.86]], "Ti": [[8.82, 6.88, 3.34], [10.08, 5.9, 5.79], [9.4, 0.54, 8.57], [3.82, 9.61, 3.97], [0.97, 7.43, 10.83], [4.45, 4.25, 10.93], [4.44, 2.81, 2.28], [4.11, 7.6, 1.19], [7.2, 1.65, 6.68], [0.78, 2.7, 3.14], [2.42, 4.69, 5.49], [6.23, 0.4, 4.2], [7.23, 9.18, 2.54], [3.1, 1.83, 5.06]]}}, "density": {"method": "The volume that VASP's r²SCAN+rVV10 gave after the learned potential's quench.", "known_error": "It was 4% from the measured density (root mean square) in 45 oxide glasses and dense films.", "g_per_cm3": 4.68}, "thermal_conductivity": {"method": "Calculated by the harmonic theory of Allen and Feldman, in r²SCAN+rVV10 without spin, by our plane-wave PAW DFT code. That relaxed the cell's atoms again at its volume, to 0.003 eV/Å, and found its force constants by perturbation theory, at 500 eV and Γ. They were interpolated to 4×4×4 wavevectors, with the long-ranged forces of the Born charges. A mode's diffusivity sums its couplings to the others by the heat flux, and we gave that sum's delta function a Gaussian's standard deviation of 1.1 meV, which is four spacings of the lower half of the modes. The modes have Bose–Einstein statistics, and the structure is frozen at every temperature. Anharmonicity, the long free paths of sound waves, any electrons' heat and a film's interfaces are left out.", "known_error": "It usually reads low, and it failed its check on films. For about 55 bulk oxide glasses at room temperature, it gave a median 0.8 of the measured value, and 0.65 to 1.1 for eight in ten. About a quarter of those were measured as diffusivities, which we multiplied by our own heat capacities. For 19 oxide and nitride films the median was 0.8 too, but that range was 0.5 to 1.6, and it predicted the changes between one laboratory's films no better than assuming none. In–Zn and In–Ga–Zn oxides read 0.45 to 0.75, and no oxide of Hf or Zr could be checked. Other temperatures are nearly unchecked, and the cold values can be much lower still, as Si₃N₄'s was at 100 K.", "at_300_k_w_per_m_k": 0.742, "along_x_y_and_z_at_300_k_w_per_m_k": [0.71, 0.735, 0.781], "by_temperature_w_per_m_k": {"100 K": 0.373, "150 K": 0.514, "200 K": 0.616, "250 K": 0.689, "300 K": 0.742, "400 K": 0.809, "500 K": 0.847, "600 K": 0.87}}, "dielectric_response": {"method": "Perturbation theory in r²SCAN+rVV10 by our DFT code, on a shifted 2×2×2 mesh, with the ions' part from the harmonic modes at Γ. One soft mode can dominate that part in a cell.", "known_error": "These weren't themselves checked against measurements. In 356 oxide cells both constants were a median 2% above those of a method in VASP, whose static constant erred by about 25% against measured oxides. That one was 1.6 to 1.8 times too high for five of nine films with much La or Zr, and only 0.4 to 0.6 of the four highest measured constants, those of Nb₂O₅, SrTa₂O₆, LaLuO₃ and a bismuth borate.", "electronic_dielectric_constant": 4.04, "static_dielectric_constant": 19.3, "mean_born_charges_e": {"La": 4.21, "O": -2.32, "Si": 3.5, "Ti": 4.57}}, "run_times": ["r²SCAN+rVV10 relaxation, perturbation theory with a field and Allen–Feldman sums in our DFT code (101 atoms): 607 s on 16 vCPUs (AMD EPYC)."]}